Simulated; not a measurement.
{"formula": "TlNpMoO6", "space_group": "P-31c", "property": "magnetic ground state among collinear orders", "method": {"name": "r²SCAN", "program": "dft", "known_error": "On compounds of Ce, Yb and the actinides in our tests, it told rightly whether a magnet has a net moment or is an antiferromagnet in 29 of 41, and gave moments to 30 of 43 that have no magnetic order."}, "notes": ["The moments are spins alone, and a site's is that within a sphere whose radius is about 0.4 of its atom's shortest bond.", "The values with spin–orbit coupling rest on a further run, with no atom moved and the spins started along c. All the others leave it out. A small change in an actinide's spin doesn't show that the coupling matters little.", "A partly filled 5f shell has several states in r²SCAN, and a calculation can end in one that is up to 0.1 eV per atom above the lowest, with another gap and another ranking of the magnetic orders.", "The moments on neptunium are the spins alone, without the orbital moment, which opposes the spin and is usually as large or larger. The real moments on neptunium, and their order, may be quite different, or they may vanish.", "r²SCAN puts the filled 5f levels of neptunium too high and the empty ones too low, so the real gap may be much wider than r²SCAN's, as it was by 1.5 to 2 eV in our tests of three dioxides."], "caution": "Some of these results are doubtful; see the notes after them.", "structure": {"cell": {"a": 5.545, "c": 11.825}, "sites": [["Tl", "2b", 0, 0, 0], ["Np", "2c", "1/3", "2/3", 0.25], ["Mo", "2d", "2/3", "1/3", 0.25], ["O", "12i", 0.0279, 0.3984, 0.6588]], "relaxed_in": "r²SCAN", "starting_structure": "a calculated one from the Alexandria database"}, "values": {"magnetic_order": "ferromagnetic", "kind_of_order_is_decided_in_this_method": false, "net_moment_μB_per_formula_unit": 2.0, "magnetisation_T": 0.15, "site_moments_μB": {"Np": 1.76, "O": [-0.01, -0.05]}, "with_spin_orbit": {"sizes_of_spin_moments_μB": {"Np": 1.62}, "net_spin_moment_μB_per_formula_unit": 1.87}, "without_it_on_the_same_k_points": {"sizes_of_spin_moments_μB": {"Np": 1.76}, "net_spin_moment_μB_per_formula_unit": 2.0}, "list_of_orders_from_another_structure_or_filling": [{"order": "parallel spins", "energy_meV_per_magnetic_atom": 0}, {"order": "spins opposed in none of the Np–Np pairs at 5.50 Å, all at 6.69 Å and all at 6.80 Å", "energy_meV_per_magnetic_atom": 0.0}, {"order": "spins opposed in all of the Np–Np pairs at 5.50 Å, half at 6.69 Å and all at 6.80 Å", "energy_meV_per_magnetic_atom": 0.6}, {"order": "spins opposed in all of the Np–Np pairs at 5.50 Å, half at 6.69 Å and none at 6.80 Å", "energy_meV_per_magnetic_atom": 0.6}]}, "ground_state": {"method": "r²SCAN", "program": "dft", "energy_above_hull_meV_per_atom": 129}, "notes_on_the_results": {"notes": ["By their coarse meshes of k-points, the list's energies can be several meV off.", "The runs in the list of orders had another structure, spin state or filling of the orbitals than the ground state, so their energies don't measure the coupling of its spins.", "The magnetic order is undecided, since the lowest states are too close to rank with confidence. One of them has opposed spins and no net moment, and the values are for another.", "This is the lowest state found from 15 collinear starts. The list's distances and energies, per Np, are from rougher runs with fewer k-points, on one structure close to the final one. With the two compared states relaxed and with the full k-points, the best other state lies within 0.1 meV per Np of it. In the rougher runs, an opposed order at +0.6 meV per Np has a gap in r²SCAN that is 0.14 eV wider than parallel spins'. The list leaves out further states, from +1.6 up.", "Parallel spins gain 192 meV per Np on leaving the crystal's symmetry, under which the electrons share a degenerate level's orbitals equally. That comes from filling some of those orbitals rather than others, together with the distortion, and mostly from the filling if the atoms hardly move.", "Spin–orbit coupling, which the search of orders leaves out, splits an f shell's levels by itself, so the real crystal may gain nothing by distorting.", "A distortion to a lower symmetry strains the crystal by up to 2.3% and shifts atoms by up to 0.08 Å, which is averaged out in the structure that is given. Before that averaging, Np has 6 O (2 at 2.04, 2 at 2.12 and 2 at 2.26 Å)."]}}